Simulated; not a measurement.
{"formula": "Ag7Au3Sb", "space_group": "P3m1", "property": "plasma frequency and Fermi velocity", "method": {"name": "r²SCAN", "program": "The DFT code and BoltzTraP2 26.3.1", "known_error": "In our tests on 28 metals, its plasma frequencies missed the measured ones by 13% in the median and were mostly too high, most of all in the magnets Fe and FeSn, at 1.7 and 2.6 times the measured."}, "notes": ["BoltzTraP2 interpolated the bands from 724 irreducible k-points. The sums over the Fermi surface are at 300 K, without spin–orbit coupling. The plasma frequency is Drude's, unscreened. All electrons are taken to have one mean free path λ, which isn't calculated. Correlations that make electrons heavier are left out."], "values": {"plasma_frequency_eV": 4.94, "rms_fermi_velocity_1e5_m_per_s": 8.19, "resistivity_times_mean_free_path_1e-16_ohm_m2": 17.3, "lowest_plasma_frequency_eV": 4.55, "highest_plasma_frequency_eV": 5.65, "resistivity_times_mean_free_path_along_best_axis_1e-16_ohm_m2": 13.5, "resistivity_times_mean_free_path_along_worst_axis_1e-16_ohm_m2": 20.2}, "structure": {"cell": {"a": 5.802, "c": 7.175}, "sites": [["Ag", "1a", 0, 0, 0], ["Ag", "3d", 0.5038, 0.4962, 0.007], ["Ag", "3d", 0.8323, 0.1677, 0.6661], ["Au", "3d", 0.1641, 0.8359, 0.3264], ["Sb", "1b", "1/3", "2/3", 0.6505]], "relaxed_in": "r²SCAN", "starting_structure": "a calculated one from the Alexandria database"}, "ground_state": {"method": "r²SCAN", "program": "dft", "energy_above_hull_meV_per_atom": 117, "magnetic_order": "none"}, "notes_on_the_results": {"notes": ["The plasma frequency is 4.55 eV in the ab plane and 5.65 along c, with a root mean square of 4.94. On their own k-mesh, these sums have 0.27 states per eV and atom at the Fermi level.", "The resistivity times λ is 20.2 × 10⁻¹⁶ Ω m² in the ab plane and 13.5 along c, with a harmonic mean of 17.3."]}, "run_times": {"this_property": ["r²SCAN single point with band energies (11 atoms, 288 k-points, bands at 55 k-points): 79 s on 4 vCPUs (Intel Xeon).", "r²SCAN single point with band energies, 6 runs (11 atoms, 288 k-points): from 12 s (bands at 101 k-points) to 91 s (bands at 724 k-points) on 16 vCPUs, summing to 5.6 min.", "BoltzTraP2, band interpolation and Boltzmann transport, 4 runs (11 atoms, 3 bands): from 5 s (55 irreducible k-points) to 8 s (306 irreducible k-points) on 4 vCPUs (AMD EPYC), summing to 25 s.", "Together these used 96 vCPU-minutes."]}}